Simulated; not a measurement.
{"formula": "Cd4Te2SeS", "space_group": "I-42m", "property": "point defect", "of": {"defect": "Sm on Cd's site"}, "method": {"name": "r²SCAN+rVV10 supercell at one k-point, searched from several starting structures in PBEsol, corrected for its size, and set against HSE06's band edges, with the 4f electrons of Sm held in the core, as many as Sm³⁺ has", "program": "VASP 6.6.1, with our DFT code for the band edges and the permittivity, and pydefect 0.10.1 for the correction", "known_error": "This sort of defect wasn't checked systematically, but donors' levels deeper than 0.1 eV were 0.4 eV from measured ones on average, and anion vacancies' 0.6 eV; any level at which the 4f shell of Sm gains or loses an electron is missing, and so is any charge that needs one; formation energies were 0.5 eV off for Schottky and Frenkel pairs, nearly all in halides, and a like calculation of neutral oxygen vacancies was 0.8 eV off."}, "notes": ["Charges from +1 to −1 were calculated, in a supercell of 48 atoms whose images lie 11.7 Å apart. There, at one mean-value k-point, away from Γ, VASP relaxed eleven defect structures with PBEsol, and then, with r²SCAN+rVV10, the best at each charge that the defect held. A relaxation stops, often at its first step in the second functional, once it is predicted to gain under 4 meV more in the first or 8 meV in the second, and that gain is counted. One that runs out of steps may have up to 50 meV left. The size correction (after Kumagai and Oba) uses a static permittivity of 10.2 to 10.3 by axis.", "Only the nearest neighbours are listed, so longer bonds may be left out.", "The remaining notes are on the crystal's structure and ground state.", "Without spin–orbit coupling, a narrow gap in r²SCAN+rVV10 of a compound of Sb, Te, Hg or Tl can be too wide as well as too narrow.", "With spin–orbit coupling a gap in r²SCAN+rVV10 is usually too narrow, so it needn't be nearer the real one than the gap without."], "caution": "Some of these results are doubtful; see the notes after them.", "values": {"host_band_gap_eV": 1.38, "stable_charges": [1, 0], "transition_levels": [{"charges": "+1/0", "above_valence_band_eV": 1.36, "below_conduction_band_eV": 0.01, "kind": "shallow donor"}], "formation_energy_with_fermi_level_at_valence_band_top_eV": {"+1": 0.52, "0": 1.88}, "formation_energy_with_fermi_level_in_mid_gap_eV": 1.21, "growth_for_these_energies": {"favours_the_defect": "most", "chemical_potentials_from_elements_at_0_K_eV": {"Sm": -3.73, "Cd": 0.0}, "in_equilibrium_with": ["the phases into which the crystal would decompose, in its place", "elemental Cd", "solid CdS from the Materials Project", "solid Sm₂S₃ from the Materials Project"]}}, "structure": {"cell": {"a": 6.262, "c": 12.422}, "sites": [["Cd", "8i", 0.2426, 0.2426, 0.3871], ["Te", "4d", 0, 0.5, 0.25], ["Se", "2a", 0, 0, 0], ["S", "2b", 0, 0, 0.5]], "relaxed_in": "r²SCAN+rVV10", "starting_structure": "a calculated one from the Alexandria database"}, "ground_state": {"method": "r²SCAN+rVV10", "program": "our DFT code", "energy_above_hull_meV_per_atom": 26, "magnetic_order": "none"}, "notes_on_the_results": {"notes": ["Aligned by the mean electrostatic potential, HSE06's valence-band top lies 0.25 eV below r²SCAN+rVV10's, and its conduction-band bottom 0.22 eV above r²SCAN+rVV10's, whose gap is 0.91 eV with the supercell's settings. These values leave out spin–orbit coupling, which narrows the ground state's gap by 0.21 eV. Unless it is said below, a deep level stays put while those edges move, so its depth changes by that edge's shift.", "The level (+1/0) is shallow: no deeper state of its electron was found by a search that began in PBEsol, and a hydrogen-like model with a calculated band mass of 0.12 free-electron masses binds it by roughly 0.015 eV.", "At a charge of +1, it has 1 S at 2.66 Å, 1 Se at 2.79 Å and 2 Te at 2.97 Å, where Cd had 1 S at 2.57 Å, 1 Se at 2.68 Å and 2 Te at 2.79 Å.", "The competing phases have Sm only as trivalent, so a real phase with another valence could raise the defect's least cost. These energies put the crystal 26 meV per atom above its competing phases of other formulas, which is within the functional's error, so it is taken as level with them, which narrows the chemical potentials' range or fixes them.", "The 4f electrons of Sm are held in the core, so any band edge, level or trapping that they would bring is left out. At a charge of −1 the extra electrons spread widely from each of the search's usual starting structures that settled in PBEsol, whose conduction band lies too low. So four distorted starting structures were relaxed again at a k-point where that band lies 0.65 eV higher. The lowest structure that kept those electrons localised was relaxed in r²SCAN+rVV10 at the usual k-point, and kept them there too.", "With the Fermi level at the valence-band top, the formation energy is 4.60 eV at a charge of −1. By these runs that charge is never stable, and in a larger cell the defect may not keep it."]}, "run_times": {"this_property": ["Our DFT code, r²SCAN single point, 2 runs (8 atoms): 8 s (36 k-points) and 11 s (147 k-points) on 4 vCPUs (Intel Xeon).", "Our DFT code, r²SCAN single point with band energies, 3 runs (8 atoms): from 9 s (5×5×5 k-mesh, bands at 3 k-points) to 32 s (5×5×5 k-mesh, bands at 61 k-points) on 4 vCPUs (Intel Xeon), summing to 52 s.", "Our DFT code, HSE06 single point with band energies (8 atoms, 75 k-points, bands at 1 k-point): 85 s on 16 vCPUs (Intel Xeon).", "Our DFT code, r²SCAN DFPT Γ-point phonons, permittivity and Born charges with their ground state (8 atoms, 5×5×5 k-mesh, 9×9×9 k-mesh for the density and further k-points of its own for the field's response): 3.0 min on 4 vCPUs (Intel Xeon 6975P-C).", "pydefect, finite-size charge corrections, 11 runs: 2 s each on 4 vCPUs (AMD EPYC), summing to 22 s.", "Its runs, timed or not, include those on the perfect crystal, and any on an element, but not those behind its hull of competing phases."]}}